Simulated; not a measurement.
{"formula": "La3Ag3Al", "space_group": "C2/m", "property": "electric field gradients and quadrupole couplings", "method": {"name": "r²SCAN", "program": "dft", "known_error": "These runs use the DFT code's usual PAW data, as the ground state did."}, "notes": ["The gradients are for atoms at rest. Vzz is the tensor's principal value of largest size. A coupling is the size of eQVzz/h, for the isotope's tabulated quadrupole moment Q (Stone, IAEA, INDC(NDS)-0833, 2021). A site's number counts its element's sites in the structure's order.", "The gradients are those of the magnetic state, whose order, uneven filling of the orbitals or slight distortion can give a site a gradient or an asymmetry that the structure's symmetry forbids. Where it makes a site's atoms differ, the largest is given. An NQR line leaves out the hyperfine field of that order, which would split it."], "caution": "Some of these results are doubtful; see the notes after them.", "structure": {"cell": {"a": 11.247, "b": 4.526, "c": 15.739, "beta": 109.05}, "sites": [["La", "4i", 0.0357, 0, 0.3888], ["La", "4i", 0.1009, 0, 0.9187], ["La", "4i", 0.2565, 0, 0.2363], ["Ag", "4i", 0.3623, 0, 0.4588], ["Ag", "4i", 0.3893, 0, 0.9222], ["Ag", "4i", 0.4511, 0, 0.7601], ["Al", "4i", 0.2521, 0, 0.5996]], "relaxed_in": "r²SCAN", "starting_structure": "a calculated one from the Alexandria database"}, "values": {"sites": {"La1": {"Vzz_1e21_V_per_m2": 5.99, "asymmetry": 0.22, "isotope": "139La", "quadrupole_coupling_size_MHz": 29.8, "highest_NQR_line_MHz": 6.36}, "La2": {"Vzz_1e21_V_per_m2": 7.9, "asymmetry": 0.18, "isotope": "139La", "quadrupole_coupling_size_MHz": 39.3, "highest_NQR_line_MHz": 8.4}, "La3": {"Vzz_1e21_V_per_m2": 9.25, "asymmetry": 0.18, "isotope": "139La", "quadrupole_coupling_size_MHz": 46.1, "highest_NQR_line_MHz": 9.84}, "Ag1": {"Vzz_1e21_V_per_m2": 4.59, "asymmetry": 0.9}, "Ag2": {"Vzz_1e21_V_per_m2": -7.24, "asymmetry": 0.1}, "Ag3": {"Vzz_1e21_V_per_m2": -9.08, "asymmetry": 0.02}, "Al": {"Vzz_1e21_V_per_m2": 1.5, "asymmetry": 0.09, "Vzz_axis": "along c", "isotope": "27Al", "quadrupole_coupling_size_MHz": 5.33, "highest_NQR_line_MHz": 1.59}}}, "ground_state": {"method": "r²SCAN", "program": "dft", "energy_above_hull_meV_per_atom": 49, "magnetic_order": "ferromagnetic", "kind_of_order_is_decided_in_this_method": false}, "notes_on_the_results": {"notes": ["By Löwdin's projections in the DFT code, Al's p orbital along the axis of Vzz holds 0.81 electrons, and the two across it 0.88 each on average. These counts move charge from anions to cations, so they compare only between sites with like neighbours, and to about 0.03 electron. In our tests an imbalance of under 0.2 electron followed the gradient poorly.", "At La1, La2, La3, Ag1, Ag2 and Ag3, a coarser mesh of k-points may change the gradient by up to a quarter, or by 0.04 × 10²¹ V/m² where it is small.", "Where the asymmetry is near 1, Vzz's sign and axis say little.", "The remaining notes are on the crystal's structure and ground state.", "The magnetic order is undecided, since a rougher run with opposed spins, which are slight within the atomic spheres, ended near or below parallel spins and wasn't followed up. DFT often gives a metal weak moments that the real one lacks, so this one's may not be real."]}, "run_times": {"this_property": ["r²SCAN single point with electric field gradients (14 atoms, 540 k-points, spin-polarised): 7.7 min on 16 vCPUs (Intel Xeon).", "r²SCAN single point with electric field gradients on a coarser k-mesh as a check (14 atoms, 288 k-points, spin-polarised): 3.0 min on 16 vCPUs (Intel Xeon).", "r²SCAN single point, 2 runs (14 atoms, 288 k-points, spin-polarised): 2.7 to 7.4 min each on 16 vCPUs (Intel Xeon).", "Together these used 5.5 vCPU-hours."]}}